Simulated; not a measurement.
{"formula": "CaAuBi2", "space_group": "P4/nmm", "property": "electric field gradients and quadrupole couplings", "method": {"name": "r²SCAN+rVV10", "program": "dft", "known_error": "These runs use's own PAW data, which differ from the ground state's."}, "notes": ["Spin–orbit coupling is left out, which can move the gradients at and beside Au and Bi. In our tests it moved some heavy elements' by next to nothing, and Bi's in Bi₂Se₃ by over half."], "caution": "Some of these results are doubtful; see the notes after them.", "structure": {"origin_choice": 2, "cell": {"a": 4.657, "c": 9.706}, "sites": [["Ca", "2c", 0.25, 0.25, 0.2289], ["Au", "2a", 0.75, 0.25, 0], ["Bi", "2b", 0.75, 0.25, 0.5], ["Bi", "2c", 0.25, 0.25, 0.8128]], "relaxed_in": "r²SCAN+rVV10", "starting_structure": "a calculated one from the Alexandria database"}, "values": {"sites": {"Ca": {"Vzz_1e21_V_per_m2": -0.36, "asymmetry": 0.0, "isotope": "43Ca", "quadrupole_coupling_size_MHz": 0.358, "highest_NQR_line_MHz": 0.077}, "Au": {"Vzz_1e21_V_per_m2": -2.03, "asymmetry": 0.0, "isotope": "197Au", "quadrupole_coupling_size_MHz": 26.9, "highest_NQR_line_MHz": 13.4}, "Bi1": {"Vzz_1e21_V_per_m2": -46.5, "asymmetry": 0.0, "Vzz_axis": "along c", "isotope": "209Bi", "quadrupole_coupling_size_MHz": 474, "highest_NQR_line_MHz": 79.1}, "Bi2": {"Vzz_1e21_V_per_m2": 35.8, "asymmetry": 0.0, "Vzz_axis": "along c", "isotope": "209Bi", "quadrupole_coupling_size_MHz": 365, "highest_NQR_line_MHz": 60.8}}}, "ground_state": {"method": "r²SCAN+rVV10", "program": "dft", "energy_above_hull_meV_per_atom": 92, "magnetic_order": "none"}, "notes_on_the_results": {"notes": ["The gradients are for atoms at rest. Vzz is the tensor's principal value of largest size. A coupling is the size of eQVzz/h, for the isotope's tabulated quadrupole moment Q (Stone, IAEA, INDC(NDS)-0833, 2021, and for Bi arXiv:2503.19488). A site's number counts its element's sites in the structure's order.", "By Löwdin's projections in the DFT code, Bi1's p orbital along the axis of Vzz holds 1.28 electrons, and the two across it 1.03 each on average; Bi2's p orbital along the axis of Vzz holds 1.09 electrons, and the two across it 1.24 each on average. These counts move charge from anions to cations, so they compare only between sites with like neighbours, and to about 0.03 electron. In our tests such counts followed large changes of a gradient, but not always those of about 10%.", "The gradient at Au is less sure than the known error says. Those of linear gold(I) were 11 to 38% too small, and those of square-planar gold(III) up to 1.9 mm/s off, most of all where the measured one is near zero.", "At Ca and Au, a coarser mesh of k-points may change the gradient by up to a quarter, or by 0.04 × 10²¹ V/m² where it is small."]}, "run_times": {"this_property": ["r²SCAN+rVV10 single point with electric field gradients (8 atoms, 1,960 k-points): 55 s on 4 vCPUs (Intel Xeon).", "r²SCAN+rVV10 single point with electric field gradients on a coarser k-mesh as a check (8 atoms, 968 k-points): 80 s on 4 vCPUs (Intel Xeon).", "r²SCAN+rVV10 single point (8 atoms, 432 k-points): 37 s on 4 vCPUs (Intel Xeon).", "Together these used 11 vCPU-minutes."]}}